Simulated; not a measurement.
{"formula": "La4Co2Pd", "space_group": "I-42d", "property": "relaxed structure and formation energy", "method": {"name": "r²SCAN", "program": "dft", "known_error": "On alloys and other crystals with few anions or none in our tests, it missed measured formation enthalpies by 0.05 eV per atom and volumes by 1.5% on average. Its competing phases and elements may have used any of our builds. Put on one zero, their energies agreed within 0.13 meV per atom in nine of ten, but about one magnetic run in fifty ended in another state."}, "notes": ["A learned potential took the relaxation's first steps, and DFT finished it. No distortion of lower symmetry was looked for, except any that an order of spins or orbitals brings, so the crystal may be unstable against one.", "The hull is built from a list of measured and predicted phases of these elements, in the same method. Most of those were relaxed by a learned potential and then loosely by DFT, which in a few left the potential's cell as it was.", "In our tests the cohesive energies of 22 transition metals missed by 0.4 eV per atom on average, and a compound carries its elements' errors in proportion.", "The states at the Fermi level are averaged over about 0.1 eV.", "Our list of phases has no other structure of this formula, so none was compared.", "r²SCAN puts the magnetic metals Cr, Fe and Co too low in energy beside many of their compounds, so one that has been made can seem unstable, most of all where that element is among its competing phases. In our tests, the formation energies of CoSb, Co₂P, Zr₂Co, HfCo₂, FeGe, FeSi and Cr₃Si lay about 0.1 to 0.2 eV per atom above measured ones, but those of Pt's alloys with Cr or Fe (CrPt₃, FePt, FePt₃ and Fe₃Pt) lay about as far below."], "structure": {"cell": {"a": 9.128, "c": 8.424}, "sites": [["La", "16e", 0.0566, 0.1936, 0.3363], ["Co", "8d", 0.3708, 0.25, 0.125], ["Pd", "4a", 0, 0, 0]], "relaxed_in": "r²SCAN", "before_relaxation": {"source": "a calculated one from the Alexandria database", "space_group": "I-42d", "cell": {"a": 9.08, "c": 8.591}, "sites": [["La", "16e", 0.0571, 0.1903, 0.3311], ["Co", "8d", 0.3727, 0.25, 0.125], ["Pd", "4a", 0, 0, 0]]}}, "values": {"formation_energy_eV_per_atom": -0.174, "energy_above_hull_meV_per_atom": 117, "cohesive_energy_eV_per_atom": 4.36, "band_gap_eV": 0.0, "states_at_fermi_level_per_eV_per_atom": 0.3, "unenhanced_sommerfeld_coefficient_mJ_per_K2_per_mol_of_atoms": 0.7, "density_g_per_cm3": 7.38, "volume_Å3_per_atom": 25.07, "magnetic_order": "none", "dimensions_of_bonding": 3, "is_polar": false, "nearest_neighbours_Å": {"La–Co": 2.57, "La–Pd": 2.94}, "neighbours": {"La": "4 Co (2 at 2.57 to 2.88 and 2 at 3.41 to 3.45 Å), 2 Pd at 2.94 and 3.38 Å and 7 La at 3.59 to 3.85 Å", "Co": "8 La (4 at 2.57 to 2.88 and 4 at 3.41 to 3.45 Å)", "Pd": "8 La (4 at 2.94 and 4 at 3.38 Å) [distorted triangular dodecahedron]"}, "lowest_mixture_of_other_formulas": [{"formula": "LaCo", "space_group": "P6_3/mmc", "share_of_atoms": 0.571, "formation_energy_eV_per_atom": -0.07, "structure_is_from": "our own calculations"}, {"formula": "La7Pd3", "space_group": "P6_3mc", "share_of_atoms": 0.357, "formation_energy_eV_per_atom": -0.534, "structure_is_from": "the Materials Project"}, {"formula": "LaPd", "space_group": "Cmcm", "share_of_atoms": 0.071, "formation_energy_eV_per_atom": -0.844, "structure_is_from": "the Materials Project"}], "energy_above_that_mixture_meV_per_atom": 117}, "notes_on_the_results": {"notes": ["The formation energy is relative to double hcp La, ferromagnetic fcc Co (lower in r²SCAN than its usual form) and fcc Pd (ferromagnetic in r²SCAN, unlike the real metal; the moments lower that metal by about 10 meV per Pd atom).", "No lower state came from starting with parallel or opposed spins.", "Its electrons could fill whole bands, but these overlap the next by at least 0.73 eV."]}, "run_times": {"relaxation_and_ground_state": ["The learned potential PET-OMat, first guess at the structure, which DFT may not use (14 atoms): 9 s on 4 vCPUs (AMD EPYC).", "r²SCAN single point, 8 runs (14 atoms): from 20 s (5×5×5 k-mesh, light settings) to 59 s (256 k-points) on 4 vCPUs (AMD EPYC), summing to 5.4 min.", "r²SCAN single point, 5 runs (spin-polarised, light settings): from 32 s (14 atoms, 5×5×5 k-mesh) to 2.0 min (28 atoms, 96 k-points) on 16 vCPUs, summing to 5.5 min.", "r²SCAN relaxation (14 atoms, 5×5×5 k-mesh, 7 steps): 28 s on 16 vCPUs (AMD EPYC).", "r²SCAN single point with band energies (14 atoms, 5×5×5 k-mesh, bands at 66 k-points): 28 s on 16 vCPUs (AMD EPYC).", "Together these used 2.1 vCPU-hours."]}}